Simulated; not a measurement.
{"formula": "Zn11Sn", "space_group": "I4_1/amd", "property": "optical response and colour of a metal", "method": {"name": "r²SCAN", "program": "dft", "known_error": "In our tests on 21 metals, its reflectance near 633 nm missed the measured one by 4 percentage points in the median, but by 19 to 28 in copper, TiN and AuAl₂, and in an earlier test by 38 in VN."}, "notes": ["The spectrum is that of independent particles, without local fields or spin–orbit coupling. The free electrons' damping isn't calculated, but taken as 0.1 eV. The transitions between bands are smeared by 0.1 eV, and their lifetimes, which would smooth peaks and dips, are left out.", "A reflectance is a flat surface's at normal incidence, and the colour is that of its mirror reflection in daylight. They and ε are means over polarisations. The film is free-standing and has that mean ε, and the sunlight is AM1.5G. The sphere is far smaller than the wavelength, and a value for a range is a mean over photon energy.", "The lowest plasmon is taken as the first energy at which ε₁ rises through zero with an ε₂ under 2, or under 5 if that zero is sharp. The strongest peak of energy loss can lie far higher. Over 8 eV ε₁ often grazes zero, so the plasmon can be many eV wide, and another zero could have counted. Its energy hasn't been tested against measurement.", "The remaining notes are on the crystal's structure and ground state.", "r²SCAN puts grey tin, the reference for Sn, about 0.1 eV per atom too far below white tin, the metal (against the real difference in Mehl et al., arXiv:2010.07168). So a metal's formation energy can be about 0.1 eV too high for each Sn atom, as our fit to measured intermetallics also finds, with a wide scatter. That changes its energy above the hull only where elemental Sn is a competing phase."], "structure": {"origin_choice": 2, "cell": {"a": 10.614, "c": 6.716}, "sites": [["Zn", "4a", 0, 0.75, 0.125], ["Zn", "8c", 0, 0, 0], ["Zn", "32i", 0.122, 0.0453, 0.6797], ["Sn", "4b", 0, 0.25, 0.375]], "relaxed_in": "r²SCAN", "starting_structure": "a calculated one from the Alexandria database"}, "values": {"unscreened_plasma_energy_of_free_electrons_eV": 5.19, "least_unscreened_plasma_energy_over_polarisations_eV": 5.02, "polarisation_of_plasmon_and_onset": "none, as they are those of the mean ε", "lowest_plasmon_eV": 12.6, "interband_onset_eV": null, "reflectance_percent": {"450 nm": 84, "550 nm": 84, "633 nm": 83, "650 nm": 83}, "permittivity_at_633_nm": {"ε1": -43, "ε2": 37}, "interband_ε2": {"0.5 eV": 164, "0.75 eV": 151, "1 eV": 110, "1.25 eV": 93, "1.5 eV": 74, "2 eV": 35, "3 eV": 10, "5 eV": 1.8}, "plasmonic_quality_−ε1/ε2_at_633_nm": 1.1, "colour_CIELAB": {"L*": 93, "a*": 0, "b*": 0, "C*": 1}, "sunlight_absorbed_by_an_opaque_piece_percent": 18, "daylight_through_a_10_nm_film_percent": 8, "width_of_hyperbolic_range_eV": 0.0, "absorption_of_a_small_sphere_in_water_um2_per_um3": {"400 to 700 nm": 4.6, "700 to 1350 nm": 1.4}, "mean_interband_ε2_from_800_to_2500_nm": 116}, "ground_state": {"method": "r²SCAN", "program": "dft", "energy_above_hull_meV_per_atom": 61, "magnetic_order": "none"}, "notes_on_the_results": {"notes": ["The free electrons' plasma energy is 5.19 eV (5.0 across c and 5.5 along c). With the transitions between bands, the lowest plasmon lies at 12.60 eV, where the mean ε₁ rises through zero and ε₂, with the free electrons' part, is 0.66.", "The mean ε₂ of the transitions between bands is already over 1 at 0.3 eV, the lowest energy that is looked at, so no onset is given. A clear window, in which it stays under 1 just above the plasmon, is looked for only where the plasmon lies under 5 eV.", "The absorption of a small sphere of it in water has no strong, clear peak between 0.5 and 5 eV, but rises to 58 μm² per μm³ by 5 eV. The sphere's plasmon needs ε₁ near −3.5 and a small ε₂."]}, "run_times": {"this_property": ["r²SCAN single point with independent-particle optics (24 atoms, 160 k-points, 80-point k-mesh for the optics, 264 bands, k·p interpolation between the k-points): 5.2 min on 4 vCPUs (Intel Xeon)."]}}